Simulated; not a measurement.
{"formula": "Ba3CuSb2O9", "space_group": "C2/m", "property": "Bader charges", "method": {"name": "r²SCAN+U (U = 3 eV on Cu), with Bader's analysis of the density", "program": "our DFT code", "known_error": "In our tests on over 100 crystals, our DFT code's and VASP's mean charges of an element differed by 0.01 e in the median, and by about 0.3 e at most, in perchlorates, where our DFT code's match a calculation with all the electrons."}, "notes": ["A Bader charge is not an oxidation state: in a salt it's usually smaller, and in an alloy it also counts how the atoms share the space.", "Our own script averages the atoms' charges, and gives any maximum of the density on a bond between two like atoms of a non-metal or metalloid to those atoms.", "The values leave out spin–orbit coupling.", "The remaining notes are on the crystal's structure and ground state.", "In our tests on ten oxides and oxychlorides of divalent Cu, the gap in r²SCAN with a U missed measured ones by 0.4 eV on average, and was from 1.0 too narrow to 0.4 too wide.", "r²SCAN+U can choose the wrong magnetic order, or give one to a crystal that really has none.", "With a U, an order of the d orbitals can distort a crystal far more than it really does."], "values": {"mean_charges_e": {"Ba": 1.59, "Cu": 1.33, "Sb": 3.0, "O": -1.35}, "mean_basin_volumes_Å3": {"Ba": 21.2, "Cu": 8.9, "Sb": 8.9, "O": 12.7}}, "structure": {"cell": {"a": 9.91, "b": 5.827, "c": 7.113, "beta": 92.14}, "sites": [["Ba", "2a", 0, 0, 0], ["Ba", "4i", 0.3355, 0, 0.3451], ["Cu", "2c", 0, 0, 0.5], ["Sb", "4i", 0.3297, 0, 0.8282], ["O", "2b", 0, 0.5, 0], ["O", "4e", 0.25, 0.25, 0], ["O", "4i", 0.1596, 0, 0.6764], ["O", "8j", 0.093, 0.2588, 0.3219]], "relaxed_in": "r²SCAN+U (U = 3 eV on Cu)", "starting_structure": "a calculated one from the Alexandria database"}, "ground_state": {"method": "r²SCAN+U", "program": "our DFT code", "energy_above_hull_meV_per_atom": 7, "magnetic_order": "antiferromagnetic"}, "notes_on_the_results": {"notes": ["The remaining notes are on the crystal's structure and ground state.", "The crystal's relaxation began in space group P-3m1 with 15 atoms in the primitive cell, and didn't keep that symmetry.", "The crystal lies 7 meV per atom above another structure of this formula, one from the Materials Project in space group Cc."]}, "run_times": {"this_property": ["Our DFT code, r²SCAN+U single point with Bader charges (30 atoms, 96 k-points, spin-polarised): 64 s on 16 vCPUs (AMD EPYC)."]}}